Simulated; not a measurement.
{"reaction": "[Ti(C₆H₇O₇)(OH)(H₂O)₃]²⁺ ⇌ [Ti(C₆H₆O₇)(OH)(H₂O)₂]⁺ + H₂O + H⁺", "what": "Loss of a proton from Ti(IV) with 1 × citrate, at a net charge of +2", "ligand": {"name": "citrate", "as_a_neutral_molecule": "C₆H₈O₇", "SMILES_without_its_movable_protons,_and_with_its_donors_numbered": "[O-:1]C(CC([O-:4])=[O:5])(CC([O-:6])=[O:7])C([O-:2])=[O:3]"}, "about": "An equilibrium in water at 25 °C and infinite dilution, of the sort that decides what wet etches, cleans and polishes dissolve and keep in solution. A complex here has one central atom, and is given in its lowest form found, with whatever number of bound waters that has. Ions and ligands are crossed to fill series, so many of these species would really precipitate, polymerise or react further, or form too slowly to be seen, and none of that is considered.", "series": ["Loss of a proton from M(IV) with 1 × citrate, at a net charge of +2", "Loss of a proton from Ti(IV) with 1 × L, at a net charge of +2", "Loss of a proton from Ti(IV) with n × citrate, at a net charge of +2", "Loss of a proton from Ti(IV) with 1 × citrate, at a net charge of q"], "method": {"solvent": "There are two models of the water, both inside a continuum. The fuller one gives each solute 12 explicit outer waters, beyond any that are bound to its centre. The other has no outer waters. The continuum has no hydrogen bonds, and hydrates small or highly charged ions too weakly, so without outer waters a reaction that neutralises charge is often too favourable by many powers of ten.", "structures": "The learned potential OrbMol-v2, with a cheap continuum and corrections from DFT, searched the number of bound waters, the donors, the protons' places, the shape and the conformation. The lowest forms were then relaxed in B3LYP-D4 by PySCF, in C-PCM water with SMD's radii, with def2-SVP on H to F, def2-TZVP on heavier atoms (less the main groups' f functions), and diffuse functions on N, chalcogens and halogens. They were ranked by their free energy in ωB97M-V, the main method, less 8 kJ/mol for each bound water, which is our estimate of its gain from outer waters. The lowest was given outer waters, as were any close second and any likely form with one or two more bound waters, which may last only among outer ones. The lowest of those was then taken, by that method and the potential's vibrations, or by DFT's own where those were in doubt. It's used in every method. The model with no outer waters uses the form from which that cluster was begun, which needn't be its own lowest. Except under its clusters, a species is described below as it is with no outer waters.", "outer_waters": "The learned potential searched about 250 arrangements of the outer waters on that form, and B3LYP-D4 relaxed the whole of the likeliest cluster in which the solute keeps its protons and ligands. Its vibrations are from one-sided differences of DFT's forces, less the potential's estimate of their anharmonic error. A solute X has the chemical potential of X(H₂O)₁₂, less that of (H₂O)₁₂ at a twelfth of the liquid's concentration. One minimum so stands for the liquid's many arrangements. Bound waters may come off as it relaxes, which leaves more than 12 outer ones, and those further ones are subtracted at water's own chemical potential. The solute's conformation isn't searched again among the waters, so it may keep an inner hydrogen bond that they would really open. A free ligand, or an ion with only water's ligands, usually has the mean of two or three independent searches. Any CCSD(T) value with outer waters is ωB97M-V's, plus what CCSD(T) changes in the reaction without them, in which each proton is for this counted as H₃O⁺ less H₂O. There is none if a species has another form among the waters.", "free_energies": "All methods share the terms for nuclear motion: a rigid rotor with B3LYP-D4's unscaled harmonic vibrations, from differences of its forces, with Grimme's free-rotor entropy for modes under about 100 cm⁻¹. Small imaginary wavenumbers, which waters' nearly free turns often give, count as real. The terms include the spin's multiplicity and the symmetry number, which for a complex and its clusters is that of its donors on the nearest ideal polyhedron, halved if it's chiral and its ligand isn't. A linear complex has the whole molecule's, if that is larger. Other forms, conformers and orbital degeneracy aren't counted. Solutes are at 1 mol/L, and water is the pure liquid.", "stand_ins": "So it searched again, with a closed-shell element standing in for the centre, for the outer waters of [Ti(C₆H₇O₇)(OH)(H₂O)₃]²⁺, and for the outer waters of [Ti(C₆H₆O₇)(OH)(H₂O)₂]⁺. DFT relaxed both results with the real element, and the second was taken if it was clearly lower or a new form.", "energies": "Final energies are single points by PySCF, in the def2-TZVPD basis with density fitting, in SMD's continuum of water at 25 °C, with SMD18's radii for Br and I and at least 2 Å for each metal. Elements past Kr have def2's scalar-relativistic core potentials, and there is no other relativity, no spin–orbit coupling and no counterpoise correction. The second continuum is C-PCM, with 1.2 times the van der Waals radii (1.32 Å for H, and at least 2.4 Å for metals) and no surface tensions. The values in a vacuum are on the same structures. There most ions with two or more negative charges don't bind their last electrons, which only the basis holds in.", "water": "With outer waters, a water molecule's chemical potential is the step from (H₂O)₁₂ to (H₂O)₁₃, by the means of about 16 searches of each. Without them, it's that of one molecule in the continuum, at 55.34 mol/L.", "protons": "With outer waters, the proton's chemical potential is calculated, as the step from (H₂O)₁₂ to H⁺(H₂O)₁₂. Without them it isn't calculated: its hydration free energy is −1112.5 kJ/mol, which Tissandier and colleagues derived from measurements (as given by Kelly, Cramer and Truhlar, J. Phys. Chem. B 111, 408).", "properties": "Charges, spins and Wiberg's bond orders are of ωB97M-V's orbitals in SMD, in intrinsic atomic orbitals that are built on the free atoms' Hartree–Fock orbitals. The frontier levels are that calculation's too, where the lowest empty one is often a diffuse state, and the dipole is about the centre of mass.", "tests": "Of 464 species that were searched again with twice the starts, 13 came out over 14 kJ/mol lower with outer waters, which is 2.5 powers of ten in a constant, and 13 as much higher. The largest fall was 25 kJ/mol. Of 925 searches of outer waters on ions that had several, 1 ended over 25 kJ/mol above their middle one, or the lower of two. Such a stray is left out, but wouldn't be noticed in a complex with a ligand, which nearly always has only one. In 189 reactions with no outer waters, ωB97M-V/def2-QZVPPD was 2.9 kJ/mol from the main method on average (4.2% of their free energies' mean size). In 189 reactions with no outer waters, ωB97M-V by Psi4 was 0.9 kJ/mol from the main method on average (1.3% of their free energies' mean size).", "runs": "The runs below include those on rival forms, whose warnings needn't apply to the forms that are used."}, "results": [{"model": "with 12 outer waters", "equation": "[Ti(C₆H₇O₇)(OH)(H₂O)₃]²⁺ ⇌ [Ti(C₆H₆O₇)(OH)(H₂O)₂]⁺ + H₂O + H⁺", "known_error": "Against 183 pKa values of complexes and oxoacids that were measured, or follow from measured constants, ωB97M-V's values with 12 outer waters were 1.6 powers of ten off on average (26% of their mean size), with a mean error of −0.3. The other methods' average misses were: PBE0-D3(BJ) 2.2, r²SCAN-D4 2.6, CCSD(T) 2.1 (on 81). Between like-charged cases that differ only in the ion or the ligand, the 1548 changes were off by 55% of their measured mean size, and 90% of the 1221 of a power of ten or more had the right sign. Within one oxidation state, the 563 changes were off by 80% of their measured mean size, and 85% of the 362 of a power of ten or more had the right sign. The check of ωB97M-V, whose marks were 2 powers of ten, 50% and 85%, was missed. For the 27 with this case's charges, the mean error was −0.4, with a standard deviation of 1.6. For the 3 with this ion, the mean error was −1.4. For the 13 with this ligand, the mean error was −0.9, with a standard deviation of 1.4.", "scatter": "Independent searches of one solute's outer waters scatter by about 6 kJ/mol, which here is a standard deviation of about 1.4 in the value.", "pKa": {"ωB97M-V": -4.0, "PBE0-D3(BJ)": -5.4, "r²SCAN-D4": -6.1}, "agreement": "The 3 methods agree in sign, and span 2.1, or 52% of ωB97M-V's value. They share the structures and the model of the water, whose errors aren't in that spread."}, {"model": "with no outer waters", "equation": "[Ti(C₆H₇O₇)(OH)(H₂O)₃]²⁺ ⇌ [Ti(C₆H₆O₇)(OH)(H₂O)₂]⁺ + H₂O + H⁺", "known_error": "Against 184 pKa values of complexes and oxoacids that were measured, or follow from measured constants, ωB97M-V's values with no outer waters were 3.7 powers of ten off on average (61% of their mean size), with a mean error of −1.6. The other methods' average misses were: PBE0-D3(BJ) 3.7, r²SCAN-D4 3.6, LC-ωPBE-D3(BJ) 3.8, CCSD(T) 4.3 (on 98). Between like-charged cases that differ only in the ion or the ligand, the 1583 changes were off by 91% of their measured mean size, and 87% of the 1256 of a power of ten or more had the right sign. Within one oxidation state, the 564 changes were off by 118% of their measured mean size, and 85% of the 363 of a power of ten or more had the right sign. The check of ωB97M-V, whose marks were 2 powers of ten, 50% and 85%, was missed. For the 27 with this case's charges, the mean error was −3.1, with a standard deviation of 2.6. For the 3 with this ion, the mean error was −6.1. For the 13 with this ligand, the mean error was −1.4, with a standard deviation of 2.1.", "pKa": {"ωB97M-V": -10.8, "PBE0-D3(BJ)": -8.2, "r²SCAN-D4": -9.7, "LC-ωPBE-D3(BJ)": -8.4}, "agreement": "The 4 methods agree in sign, and span 2.6, or 24% of ωB97M-V's value. They share the structures and the model of the water, whose errors aren't in that spread.", "in_another_continuum": {"ωB97M-V in C-PCM": -14.0}}], "free_energy's_parts_kJ_per_mol": {"ωB97M-V energy in a vacuum": 681.0, "ωB97M-V SMD solvation": 456.8, "the protons' cited hydration": -1112.5, "B3LYP-D4 nuclear motion, with spin and symmetry": -86.8, "total with no outer waters": -61.4, "ωB97M-V change to the model with outer waters": 38.4, "total with 12 outer waters": -23.0}, "species": [{"species": "[Ti(C₆H₇O₇)(OH)(H₂O)₃]²⁺", "spin": "singlet", "coordination_number": 6, "shape": "distorted octahedral", "opposite_each_other": ["H₂O and H₂O", "H₂O and alcohol O of C₆H₇O₇", "OH and carboxyl O (like atom 4) of C₆H₇O₇"], "bonds_to_the_centre": [{"donor": "alcohol O of C₆H₇O₇", "B3LYP-D4_lengths_Å": [1.789], "ωB97M-V_bond_orders": [1.09]}, {"donor": "carboxyl O (like atom 4) of C₆H₇O₇", "B3LYP-D4_lengths_Å": [2.13], "ωB97M-V_bond_orders": [0.31]}, {"donor": "OH", "B3LYP-D4_lengths_Å": [1.771], "ωB97M-V_bond_orders": [1.21]}, {"donor": "H₂O", "B3LYP-D4_lengths_Å": [2.038, 2.083, 2.1], "ωB97M-V_bond_orders": [0.45, 0.4, 0.35]}], "ωB97M-V_charges_e": {"Ti": 1.52, "C₆H₇O₇": 0.04, "H₂O, on average": 0.22, "OH": -0.21}, "the_ligands'_movable_protons_are_on": {"carboxyl O (like atom 4)": 2, "carboxyl O (like atom 2)": 1}, "most_positive_proton": {"on": "O", "ωB97M-V_charge_e": 0.455, "B3LYP-D4_bond_length_Å": 0.973}, "ωB97M-V_levels_eV": {"highest filled": -10.952, "lowest empty": -0.661}, "ωB97M-V_dipole_D": 20.8, "ωB97M-V_SMD_solvation_energy_kJ_per_mol": -895.0, "B3LYP-D4_zero_point_energy_kJ_per_mol": 606.5, "symmetry_number": 1, "searched": {"relaxations by the learned potential": 308, "constitutions ranked by DFT": 32, "forms that DFT began to relax": 9}, "other_forms": [{"form": "[Ti(C₆H₈O₇)(OH)₂(H₂O)₃]²⁺", "spin": "singlet", "shape": "octahedral", "donors": {"carboxyl O (like atom 4) of C₆H₈O₇": 1, "OH": 2, "H₂O": 3}, "the_ligands'_movable_protons_are_on": {"alcohol O": 1, "carboxyl O (like atom 4)": 2, "carboxyl O (like atom 2)": 1}, "free_energy_above_it_with_no_outer_waters_kJ_per_mol": {"ωB97M-V": 33.3, "PBE0-D3(BJ)": 34.9, "r²SCAN-D4": 33.8, "LC-ωPBE-D3(BJ)": 38.4}}, {"form": "[Ti(C₆H₇O₇)(OH)(H₂O)₄]²⁺", "spin": "singlet", "shape": "octahedral", "donors": {"alcohol O of C₆H₇O₇": 1, "H₂O": 4, "OH": 1}, "the_ligands'_movable_protons_are_on": {"carboxyl O (like atom 4)": 2, "carboxyl O (like atom 2)": 1}, "free_energy_above_it_with_no_outer_waters_kJ_per_mol": {"ωB97M-V": 33.9, "PBE0-D3(BJ)": 31.6, "r²SCAN-D4": 32.7, "LC-ωPBE-D3(BJ)": 35.2}}], "B3LYP-D4_harmonic_wavenumbers_cm⁻¹": "28 46 52 64 88 96 112 115 132 153 166 169 178 185 194 213 224 228 242 259 271 287 306 315 335 344 352 367 382 391 404 433 467 479 493 521 547 583 602 610 632 656 668 672 678 700 734 762 798 825 884 889 943 949 984 1077 1090 1141 1169 1192 1206 1225 1276 1321 1335 1372 1394 1397 1413 1476 1546 1569 1585 1658 1741 1759 3068 3086 3155 3165 3167 3651 3677 3693 3723 3726 3764 3772 3801 3804", "B3LYP-D4_atoms_Å": "Ti 0.000 0.000 0.000; O 0.763 -0.423 1.562; C 0.759 -0.062 2.917; C 2.157 -0.347 3.492; C 2.647 -1.762 3.289; O 3.808 -2.044 3.064; O 1.687 -2.678 3.413; C 0.453 1.450 3.063; C -0.740 1.905 2.273; O -0.989 1.517 1.122; O -1.498 2.782 2.868; C -0.354 -0.856 3.646; O -0.237 -0.801 4.956; O -1.272 -1.420 3.077; H 2.876 0.330 3.015; H 2.168 -0.139 4.573; H 1.314 2.006 2.654; H 0.340 1.729 4.117; O -1.341 0.748 -1.433; O -1.563 -1.217 0.477; O 1.263 1.595 -0.448; O 0.835 -1.001 -1.198; H -1.080 0.758 -2.370; H -2.460 -1.041 0.146; H 0.934 -0.995 -2.166; H 1.695 1.612 -1.319; H -0.978 -1.271 5.387; H 2.051 -3.575 3.287; H -2.230 3.070 2.284; H 1.008 2.509 -0.234; H -1.858 1.555 -1.265; H -1.596 -1.374 1.465", "its_clusters_with_outer_waters": [{"hydrogen_bonds_given_to_the_outer_waters": 9, "hydrogen_bonds_taken_from_them": 1, "ωB97M-V_charge_on_them_e": 0.89, "B3LYP-D4_bonds_to_the_centre_Å": {"alcohol O of C₆H₇O₇": [1.824], "carboxyl O (like atom 4) of C₆H₇O₇": [2.128], "OH": [1.753], "H₂O": [2.04, 2.075, 2.076]}, "ωB97M-V_chemical_potential_less_that_with_no_outer_waters_kJ_per_mol": -75.5}], "the_first_cluster's_B3LYP-D4_atoms_Å": "Ti 0.000 0.000 0.000; O 0.672 -0.039 1.695; C 0.324 0.344 2.994; C 1.616 0.699 3.757; C 2.667 -0.387 3.691; O 3.829 -0.169 3.381; O 2.214 -1.583 4.021; C -0.597 1.596 2.976; C -1.775 1.432 2.062; O -1.654 0.979 0.913; O -2.935 1.796 2.516; C -0.440 -0.818 3.678; O -0.682 -0.615 4.938; O -0.814 -1.807 3.049; H 2.038 1.612 3.321; H 1.384 0.896 4.814; H -0.005 2.434 2.575; H -0.925 1.854 3.989; O -1.303 0.181 -1.606; O -1.148 -1.677 0.418; O 0.617 1.900 -0.413; O 1.254 -0.776 -0.947; H -0.876 0.213 -2.508; H -2.135 -1.588 0.283; H 1.602 -1.016 -1.859; H 1.036 2.036 -1.313; H -1.274 -1.345 5.376; H 2.935 -2.291 3.953; H -3.659 1.600 1.815; H -0.065 2.638 -0.312; H -1.999 0.894 -1.578; H -1.025 -1.854 1.388; O -1.235 3.755 -0.249; H -1.976 3.301 -0.718; H -1.036 4.544 -0.776; O 1.613 2.234 -2.853; H 0.979 1.690 -3.380; H 1.521 3.144 -3.175; O -4.923 -2.951 2.219; H -5.400 -3.729 1.886; H -5.592 -2.440 2.703; O -4.610 1.143 0.654; H -5.568 1.217 0.786; H -4.414 0.181 0.498; O 2.138 -1.253 -3.370; H 2.461 -2.134 -3.615; H 2.899 -0.620 -3.472; O 3.910 0.773 -3.405; H 3.183 1.417 -3.234; H 4.283 1.031 -4.261; O 4.013 -3.497 3.906; H 3.787 -4.166 3.238; H 4.883 -3.161 3.633; O -3.819 -1.429 0.220; H -4.231 -2.006 0.911; H -4.157 -1.762 -0.627; O -3.131 2.151 -1.440; H -3.785 1.868 -0.757; H -3.644 2.396 -2.225; O -2.162 -2.354 6.088; H -2.534 -2.905 5.348; H -2.923 -1.917 6.502; O -0.011 0.315 -3.933; H -0.458 0.263 -4.792; H 0.688 -0.381 -3.929; O -2.725 -3.698 3.821; H -3.528 -3.459 3.309; H -2.026 -3.109 3.467"}, {"species": "[Ti(C₆H₆O₇)(OH)(H₂O)₂]⁺", "spin": "singlet", "coordination_number": 6, "shape": "distorted octahedral", "opposite_each_other": ["H₂O and alcohol O of C₆H₆O₇", "H₂O and carboxyl O (like atom 2) of C₆H₆O₇", "OH and carboxyl O (like atom 4) of C₆H₆O₇"], "bonds_to_the_centre": [{"donor": "alcohol O of C₆H₆O₇", "B3LYP-D4_lengths_Å": [1.813], "ωB97M-V_bond_orders": [1.03]}, {"donor": "carboxyl O (like atom 2) of C₆H₆O₇", "B3LYP-D4_lengths_Å": [1.963], "ωB97M-V_bond_orders": [0.59]}, {"donor": "carboxyl O (like atom 4) of C₆H₆O₇", "B3LYP-D4_lengths_Å": [2.186], "ωB97M-V_bond_orders": [0.27]}, {"donor": "OH", "B3LYP-D4_lengths_Å": [1.785], "ωB97M-V_bond_orders": [1.15]}, {"donor": "H₂O", "B3LYP-D4_lengths_Å": [2.078, 2.113], "ωB97M-V_bond_orders": [0.38, 0.34]}], "ωB97M-V_charges_e": {"Ti": 1.52, "C₆H₆O₇": -0.71, "OH": -0.26, "H₂O, on average": 0.22}, "the_ligands'_movable_protons_are_on": {"carboxyl O (like atom 4)": 2}, "most_positive_proton": {"on": "O", "ωB97M-V_charge_e": 0.456, "B3LYP-D4_bond_length_Å": 0.972}, "ωB97M-V_levels_eV": {"highest filled": -10.434, "lowest empty": -0.36}, "ωB97M-V_dipole_D": 21.07, "ωB97M-V_SMD_solvation_energy_kJ_per_mol": -407.3, "B3LYP-D4_zero_point_energy_kJ_per_mol": 507.0, "symmetry_number": 0.5, "searched": {"relaxations by the learned potential": 308, "constitutions ranked by DFT": 32, "forms that DFT began to relax": 9}, "other_forms": [{"form": "[Ti(C₆H₇O₇)(OH)₂(H₂O)₂]⁺", "spin": "singlet", "shape": "octahedral", "donors": {"alcohol OH of C₆H₇O₇": 1, "carboxyl O (like atom 2) of C₆H₇O₇": 1, "OH": 2, "H₂O": 2}, "the_ligands'_movable_protons_are_on": {"alcohol O, bound to the centre": 1, "carboxyl O (like atom 4)": 2}, "free_energy_above_it_with_no_outer_waters_kJ_per_mol": {"ωB97M-V": 17.7, "PBE0-D3(BJ)": 13.4, "r²SCAN-D4": 16.5, "LC-ωPBE-D3(BJ)": 19.3}}, {"form": "[TiO(C₆H₇O₇)(H₂O)₂]⁺", "spin": "singlet", "shape": "octahedral", "donors": {"alcohol OH of C₆H₇O₇": 1, "carboxyl O (like atom 4) of C₆H₇O₇": 1, "carboxyl O (like atom 2) of C₆H₇O₇": 1, "O": 1, "H₂O": 2}, "the_ligands'_movable_protons_are_on": {"alcohol O, bound to the centre": 1, "carboxyl O (like atom 4)": 2}, "free_energy_above_it_with_no_outer_waters_kJ_per_mol": {"ωB97M-V": 13.2, "PBE0-D3(BJ)": 16.9, "r²SCAN-D4": 27.7, "LC-ωPBE-D3(BJ)": 6.1}}], "B3LYP-D4_harmonic_wavenumbers_cm⁻¹": "43 62 64 74 81 111 118 127 144 156 168 189 202 207 220 244 255 260 278 290 308 320 341 353 383 404 413 429 471 498 502 548 581 595 620 625 634 660 676 700 714 737 820 852 885 922 935 942 1066 1093 1166 1180 1210 1212 1242 1291 1311 1332 1372 1381 1418 1461 1558 1577 1670 1728 1756 3064 3072 3128 3130 3665 3691 3727 3730 3767 3805 3812", "B3LYP-D4_atoms_Å": "Ti 0.000 0.000 0.000; O -0.965 1.374 0.686; C -2.365 1.351 0.485; C -3.020 0.495 1.585; C -2.383 -0.853 1.773; O -1.315 -1.209 1.260; O -3.054 -1.650 2.565; C -2.935 2.765 0.519; C -2.345 3.674 -0.530; O -1.746 3.300 -1.520; O -2.574 4.962 -0.265; C -2.571 0.653 -0.894; O -1.502 -0.009 -1.263; O -3.624 0.677 -1.505; H -4.095 0.359 1.395; H -2.932 1.021 2.551; H -4.024 2.730 0.353; H -2.780 3.204 1.515; O 1.369 0.818 -0.802; O 1.234 -0.520 1.589; O 0.372 -1.874 -0.902; H -2.584 -2.500 2.687; H -2.213 5.516 -0.984; H 2.236 0.483 -1.086; H 1.000 -1.192 2.252; H 2.203 -0.486 1.520; H 1.075 -2.432 -0.527; H -0.378 -2.461 -1.101", "forms_compared_with_outer_waters": {"about": "Each is from its own search, and as DFT left it. Their free energies are by ωB97M-V and the learned potential's vibrations, and are unsure by about 10 kJ/mol. ", "forms": [{"form": "[Ti(C₆H₆O₇)(OH)(H₂O)₂]⁺", "spin": "singlet", "shape": "octahedral", "donors": {"alcohol O of C₆H₆O₇": 1, "carboxyl O (like atom 4) of C₆H₆O₇": 1, "carboxyl O (like atom 2) of C₆H₆O₇": 1, "OH": 1, "H₂O": 2}, "the_ligands'_movable_protons_are_on": {"carboxyl O (like atom 4)": 2}, "free_energy_kJ_per_mol": 0}, {"form": "[Ti(C₆H₇O₇)(OH)₂(H₂O)₂]⁺", "spin": "singlet", "shape": "octahedral", "donors": {"alcohol OH of C₆H₇O₇": 1, "carboxyl O (like atom 2) of C₆H₇O₇": 1, "OH": 2, "H₂O": 2}, "the_ligands'_movable_protons_are_on": {"alcohol O, bound to the centre": 1, "carboxyl O (like atom 4)": 2}, "free_energy_kJ_per_mol": 34}]}, "its_clusters_with_outer_waters": [{"hydrogen_bonds_given_to_the_outer_waters": 7, "hydrogen_bonds_taken_from_them": 4, "ωB97M-V_charge_on_them_e": 0.55, "B3LYP-D4_bonds_to_the_centre_Å": {"alcohol O of C₆H₆O₇": [1.828], "carboxyl O (like atom 2) of C₆H₆O₇": [2.017], "carboxyl O (like atom 4) of C₆H₆O₇": [2.173], "OH": [1.783], "H₂O": [2.035, 2.087]}, "ωB97M-V_chemical_potential_less_that_with_no_outer_waters_kJ_per_mol": -53.2}], "the_first_cluster's_B3LYP-D4_atoms_Å": "Ti 0.000 0.000 0.000; O -1.132 1.294 0.619; C -2.494 1.215 0.252; C -3.243 0.307 1.245; C -2.618 -1.059 1.342; O -1.468 -1.296 0.941; O -3.346 -1.996 1.868; C -3.098 2.625 0.215; C -2.239 3.508 -0.665; O -2.099 3.297 -1.863; O -1.629 4.487 -0.027; C -2.516 0.534 -1.149; O -1.360 0.049 -1.489; O -3.548 0.396 -1.797; H -4.303 0.207 0.971; H -3.203 0.763 2.248; H -4.112 2.574 -0.207; H -3.152 3.023 1.236; O 1.369 0.979 -0.591; O 1.049 -0.651 1.617; O 0.470 -1.796 -0.954; H -2.834 -2.894 1.809; H -0.962 4.949 -0.643; H 2.269 0.678 -0.917; H 0.761 -1.518 2.017; H 2.041 -0.743 1.435; H 1.153 -2.372 -0.501; H -0.306 -2.412 -1.120; O 0.026 0.937 -3.870; H -0.564 0.617 -3.160; H 0.425 1.748 -3.490; O -3.760 -2.398 -2.221; H -3.711 -1.418 -2.210; H -3.882 -2.632 -3.154; O 0.203 5.493 -1.591; H 0.637 4.656 -1.895; H 0.885 5.974 -1.097; O 1.231 3.085 -2.416; H 1.263 2.440 -1.673; H 2.152 3.170 -2.709; O 2.151 -3.411 0.345; H 1.604 -3.519 1.161; H 2.299 -4.300 -0.011; O 0.463 -3.152 2.466; H -0.415 -3.531 2.211; H 0.642 -3.454 3.369; O -1.942 -4.102 1.494; H -1.804 -4.029 0.518; H -2.304 -5.005 1.679; O -1.521 -3.532 -1.199; H -2.340 -3.117 -1.585; H -1.301 -4.268 -1.790; O 3.557 -1.122 0.986; H 3.318 -2.046 0.756; H 3.706 -0.697 0.115; O 1.887 -1.087 -3.344; H 1.308 -0.345 -3.641; H 1.381 -1.466 -2.597; O 3.617 0.034 -1.591; H 4.238 0.667 -1.982; H 3.121 -0.384 -2.347; O -2.961 -6.551 2.112; H -2.274 -7.209 2.307; H -3.487 -6.952 1.402"}], "run_times": ["a search by a learned potential (OrbMol-v2, with a cheap continuum), with single points and forces by B3LYP-D4 in C-PCM water in PySCF, 2 runs (37 to 38 atoms): 1,445 to 1,701 s each on 16 vCPUs (AMD EPYC).", "relaxation of the likeliest forms by B3LYP-D4 in C-PCM water, in PySCF, 2 runs (34 to 35 atoms): 1,407 to 2,027 s each on 16 vCPUs (AMD EPYC).", "a search by a learned potential (OrbMol-v2, with a cheap continuum), with single points by B3LYP-D4 in C-PCM water in PySCF (3 atoms): 18 s on 8 vCPUs (AMD EPYC).", "relaxation of the likeliest forms by B3LYP-D4 in C-PCM water, in PySCF (3 atoms): 17 s on 4 vCPUs (AMD EPYC).", "vibrations by B3LYP-D4 in C-PCM water, in PySCF (3 atoms): 5 s on 4 vCPUs (AMD EPYC).", "def2-TZVPD single points in PySCF, in four functionals in SMD water, and in ωB97M-V also in C-PCM and a vacuum (3 atoms): 11 s on 4 vCPUs (AMD EPYC).", "def2-TZVPD single points in PySCF, in four functionals in SMD water, and in ωB97M-V also in C-PCM and a vacuum, 5 runs (28 to 32 atoms): 1,243 to 2,354 s each on 8 vCPUs (AMD EPYC).", "def2-TZVPD single points in PySCF, in four functionals in SMD water, and in ωB97M-V also in C-PCM and a vacuum, 3 runs (34 to 35 atoms): 831 to 1,279 s each on 16 vCPUs (AMD EPYC, Intel Xeon).", "vibrations by B3LYP-D4 in C-PCM water, in PySCF, 4 runs (31 to 35 atoms): 1,302 to 2,172 s each on 32 vCPUs (AMD EPYC).", "a search for forms with more bound waters by a learned potential (OrbMol-v2, with a cheap continuum), with single points by B3LYP-D4 in C-PCM water in PySCF, 2 runs (34 to 35 atoms): 191 to 245 s each on 8 vCPUs (AMD EPYC).", "a search of outer waters by a learned potential (OrbMol-v2, with a cheap continuum), 4 runs (64 to 71 atoms): 1,137 to 2,276 s each on 32 vCPUs (AMD EPYC, Intel Xeon).", "relaxation with outer waters by B3LYP-D4 in C-PCM water, in PySCF, 8 runs (64 to 71 atoms): 1,287 to 2,365 s each on 32 vCPUs (AMD EPYC, Intel Xeon).", "a search of outer waters by a learned potential (OrbMol-v2, with a cheap continuum), with a closed-shell stand-in for the centre, 4 runs (64 to 71 atoms): 1,155 to 4,536 s each on 32 vCPUs (AMD EPYC, Intel Xeon).", "def2-TZVPD single points in PySCF, in three functionals in SMD water, 4 runs (64 to 71 atoms): 1,084 to 1,363 s each on 60 vCPUs (AMD EPYC, Intel Xeon).", "vibrations with outer waters by B3LYP-D4 in C-PCM water, in PySCF, 9 runs (64 to 68 atoms): 3,124 to 8,396 s each on 32 vCPUs (AMD EPYC, Intel Xeon).", "vibrations by B3LYP-D4 in C-PCM water, in PySCF, 2 runs (28 atoms): 1,355 to 1,794 s each on 16 vCPUs (AMD EPYC)."]}